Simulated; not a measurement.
{"material": "amorphous SiO₂/largely crystalline HfO₂ with an oxide layer of 50% Sc and 50% V", "family": "dipole layers between amorphous silica and largely crystalline hafnia", "design": {"dopant": "Sc", "codopant": "V", "share": 50}, "added_cations_1e14_per_cm2": {"Sc": 3.63, "V": 3.63}, "method": "Learned potentials made this structure. NEP89 quenched the two films, and PET-MAD relaxed them, and then, with every mass set to 25 u, melted the middle of the stack at 5000 K, held it at 3200 K for 4.5 ps, cooled it to 1400 K in 9 ps and then to 100 K, and relaxed it. r²SCAN at 500 eV (PAW, Γ point, dipole correction) then relaxed it for up to 12 steps, towards 0.12 eV/Å. Atoms tagged 0 stayed where the potentials put them, and those tagged 2 moved as one body. The undoped stacks' and crystalline oxides' values were calculated beforehand in the DFT code, with the same PAW files. A threshold shift is the vacuum step of a blank, which is the same stack with a layer of HfO₂, less this stack's.", "check_against_measurements": "This method missed its check: for six elements, differences between mean shifts were 0.32 V off, where 0.25 was allowed and predicting no change gives 0.44. That supports a large change's direction, and not its size. The other quantities are unchecked. Measured with Sc alone, in other stacks: −0.05 V for a whole film of its oxide, with fixed charge taken out (Adachi et al., ECS Transactions 11(4), 157, 2007). No measured shift was compared for V.", "limits": "There is no silicon channel, gate metal or fixed charge, and the layer was put at the interface by hand. The potentials have no explicit long-range electrostatics. PET-MAD's energies favour large dipoles more than r²SCAN's do, so it probably exaggerates differences between layers. The slab's free faces can set its gap. The melt's height is fixed by an assumed volume for each oxide, which the added thickness mostly repeats.", "note": "This is one small glass. Its step scatters from glass to glass by 0.6 to 1.2 V, depending on the layer, so only the mean of many is a prediction. A state's shares are as the DFT code divides it among the atoms, and another division would give other shares.", "zero_of_the_shifts": "The blank only adds HfO₂ to HfO₂, which should shift nothing, yet its vacuum step lies 0.26 ± 0.05 V from that of the stack with no layer, for an unknown cause. So the zero of these shifts is unsure by about that much, and those from the blank were mostly more negative than the measured ones. This layer's mean shift is negative from the blank and positive from the stack with no layer, so the calculation doesn't show which way it moves a threshold.", "threshold_shift_of_all_cells_V": {"mean": -0.174, "standard_error": 0.071, "cells": 126, "mean_from_the_stack_with_no_layer": 0.092}, "r2SCAN": {"vacuum_step_hafnia_less_silica_eV": -1.64, "slab_gap_eV": 3.348, "highest_filled_state_shares": {"O": 0.95, "Si": 0.0, "Hf": 0.05, "V": 0.0, "Sc": 0.0}, "lowest_empty_state_shares": {"O": 0.27, "Si": 0.01, "Hf": 0.01, "V": 0.66, "Sc": 0.05}, "threshold_shift_V": -0.304, "largest_force_left_eV_per_angstrom": 0.091, "dopants": {"Sc": {"effective_coordination_number": 4.95, "oxygen_bond_angstrom": 2.07, "share_of_its_oxygens_on_Si": 0.12, "share_of_its_oxygens_on_Hf": 0.35}, "V": {"effective_coordination_number": 3.84, "oxygen_bond_angstrom": 1.709, "share_of_its_oxygens_on_Si": 0.12, "share_of_its_oxygens_on_Hf": 0.31}}, "Si_O_Si_bridges": 46, "oxygens_on_one_Si": 4, "O_O_bonds": 0}, "structure_from_the_learned_potentials": {"cell_angstrom": [10.5, 10.5, 30.0], "elements": "O O O O O Si Si O Si Si Si Si O O O O O O Si O O O Si O Si Si O Si Si O O O O O O Si O O O O Si O O O O Si Si Si O O O Si Si Si O O O O O O O Si O O O Si O O Si Si O O Hf Hf O Hf Hf O Hf O O O O O Hf O O O O Hf O O Hf Hf Hf Hf Hf O Hf O O Hf Hf O O O O O O O O Hf O O Hf O Hf O O O O O Hf O O Hf O O O O O Hf O O O O Hf O Hf O O O Hf O O V O O O O Sc O V O O Sc O O O V O O O V O Sc O Sc", "tags": "111000101010110100111100010011000101110011101011010100111101110001110000212121122211121111122121111122212111222222222221211111122122211121121222111111111111111111111111", "positions_angstrom": [[7.502, 0.795, 10.106], [1.265, 7.893, 9.979], [10.179, 8.814, 12.968], [3.056, 2.138, 5.59], [9.836, 2.84, 7.883], [6.588, 8.017, 8.839], [9.258, 8.277, 11.737], [6.633, 6.939, 7.635], [2.793, 8.231, 9.617], [5.746, 5.693, 7.147], [6.155, 4.027, 12.516], [9.728, 3.36, 6.328], [9.27, 9.559, 10.753], [1.626, 9.88, 14.341], [7.892, 8.933, 8.685], [2.735, 0.399, 11.277], [4.562, 0.267, 6.757], [6.863, 2.815, 7.823], [6.628, 6.924, 11.818], [2.098, 2.882, 11.574], [6.983, 2.67, 12.069], [6.419, 7.335, 10.271], [1.737, 2.535, 6.424], [1.404, 1.349, 7.5], [3.181, 6.99, 7.003], [0.58, 6.442, 10.28], [0.522, 5.616, 8.832], [4.098, 9.515, 7.624], [0.219, 10.22, 13.602], [3.99, 9.5, 13.12], [2.936, 9.624, 8.775], [5.341, 8.984, 8.513], [10.031, 4.957, 6.453], [0.48, 0.875, 12.491], [1.696, 6.51, 6.602], [1.458, 1.416, 11.316], [3.664, 8.143, 10.953], [2.761, 7.104, 13.265], [3.284, 7.019, 8.637], [5.412, 4.876, 8.509], [3.966, 0.43, 12.358], [0.585, 1.562, 9.98], [6.896, 5.332, 11.876], [1.871, 3.975, 7.192], [4.616, 3.924, 11.958], [6.883, 3.196, 6.228], [1.809, 5.768, 13.16], [3.296, 3.257, 12.612], [3.531, 8.483, 6.501], [2.663, 4.423, 13.533], [0.426, 2.668, 5.468], [3.905, 7.986, 12.534], [5.512, 3.273, 8.623], [0.095, 1.511, 8.455], [9.653, 6.926, 10.901], [9.74, 5.413, 16.906], [1.304, 5.716, 11.574], [0.696, 5.795, 14.351], [6.562, 4.777, 6.098], [5.42, 0.536, 11.654], [7.819, 7.886, 12.376], [8.515, 10.191, 9.477], [9.449, 0.382, 8.357], [4.343, 6.039, 6.423], [8.344, 2.953, 5.62], [6.42, 1.608, 10.975], [5.529, 2.549, 10.02], [5.327, 7.249, 12.728], [0.892, 5.282, 7.293], [4.426, 1.811, 6.381], [4.299, 2.592, 7.804], [5.72, 2.302, 5.533], [7.419, 1.818, 24.102], [0.386, 2.864, 20.405], [2.166, 0.674, 24.522], [0.449, 8.069, 20.399], [3.918, 1.824, 24.102], [5.631, 9.418, 20.89], [9.215, 0.23, 19.183], [2.163, 5.928, 24.53], [0.416, 3.078, 22.523], [9.166, 8.367, 24.471], [0.412, 4.212, 18.961], [4.22, 9.276, 18.703], [3.883, 2.812, 20.427], [5.671, 0.674, 24.525], [1.904, 5.303, 16.964], [2.473, 8.072, 16.528], [1.869, 0.309, 16.95], [7.369, 3.025, 20.424], [5.673, 1.686, 20.774], [0.413, 5.603, 22.715], [3.914, 7.078, 24.099], [2.122, 0.306, 19.11], [9.166, 9.735, 22.993], [5.485, 5.342, 18.868], [7.499, 8.099, 20.347], [5.63, 4.21, 20.814], [9.29, 5.523, 19.074], [7.948, 7.057, 18.401], [9.164, 5.926, 24.532], [0.415, 1.82, 24.102], [5.667, 9.739, 22.997], [4.159, 9.752, 15.845], [5.666, 5.93, 24.529], [2.313, 9.472, 20.723], [9.094, 1.731, 20.499], [2.224, 6.93, 20.656], [7.418, 0.352, 22.704], [5.665, 3.116, 24.477], [9.167, 3.112, 24.485], [2.165, 9.741, 22.993], [2.163, 8.369, 24.465], [0.415, 8.329, 22.512], [7.416, 7.075, 24.102], [0.415, 0.356, 22.707], [9.166, 4.485, 23.01], [7.425, 3.075, 22.523], [5.662, 8.37, 24.471], [7.115, 1.737, 18.748], [3.917, 8.33, 22.513], [2.091, 1.688, 20.607], [2.111, 5.488, 19.124], [3.789, 6.736, 18.682], [7.407, 9.664, 19.013], [5.645, 0.264, 19.359], [6.05, 4.161, 14.09], [7.421, 8.324, 22.515], [3.915, 5.602, 22.716], [3.932, 1.329, 18.925], [3.919, 0.356, 22.709], [5.666, 4.49, 23.007], [2.168, 3.115, 24.477], [9.147, 6.919, 20.617], [9.155, 4.231, 20.845], [7.425, 4.486, 18.939], [0.414, 7.077, 24.099], [5.799, 6.923, 20.197], [3.946, 8.027, 20.36], [9.165, 0.669, 24.523], [9.169, 9.443, 20.871], [7.418, 5.602, 22.715], [2.163, 4.488, 23.006], [3.918, 3.078, 22.52], [7.778, 6.378, 15.375], [0.586, 4.966, 15.994], [8.032, 3.222, 16.188], [6.474, 0.944, 16.106], [0.388, 9.54, 19.004], [9.069, 8.493, 16.293], [6.649, 4.781, 15.764], [5.659, 3.431, 17.084], [6.911, 2.297, 17.014], [6.543, 8.672, 16.393], [9.743, 0.354, 14.744], [8.058, 10.178, 15.778], [0.448, 1.547, 18.68], [3.819, 4.19, 18.942], [3.716, 1.788, 13.263], [2.53, 9.587, 15.843], [0.471, 6.745, 18.889], [2.141, 4.212, 20.861], [0.539, 3.246, 15.813], [7.782, 7.485, 16.642], [5.687, 6.197, 17.021], [0.173, 1.461, 16.497], [8.959, 0.692, 17.198], [4.529, 7.97, 17.062]]}, "structure_after_r2SCAN": {"cell_angstrom": [10.5, 10.5, 30.0], "elements": "O O O O O Si Si O Si Si Si Si O O O O O O Si O O O Si O Si Si O Si Si O O O O O O Si O O O O Si O O O O Si Si Si O O O Si Si Si O O O O O O O Si O O O Si O O Si Si O O Hf Hf O Hf Hf O Hf O O O O O Hf O O O O Hf O O Hf Hf Hf Hf Hf O Hf O O Hf Hf O O O O O O O O Hf O O Hf O Hf O O O O O Hf O O Hf O O O O O Hf O O O O Hf O Hf O O O Hf O O V O O O O Sc O V O O Sc O O O V O O O V O Sc O Sc", "tags": "111000101010110100111100010011000101110011101011010100111101110001110000212121122211121111122121111122212111222222222221211111122122211121121222111111111111111111111111", "positions_angstrom": [[7.527, 0.799, 10.104], [1.28, 7.896, 9.989], [10.243, 8.833, 12.943], [3.056, 2.138, 5.59], [9.836, 2.84, 7.883], [6.588, 8.017, 8.839], [9.3, 8.285, 11.733], [6.633, 6.939, 7.635], [2.804, 8.233, 9.615], [5.746, 5.693, 7.147], [6.217, 4.041, 12.51], [9.728, 3.36, 6.328], [9.291, 9.558, 10.742], [1.688, 9.924, 14.308], [7.892, 8.933, 8.685], [2.79, 0.412, 11.255], [4.562, 0.267, 6.757], [6.863, 2.815, 7.823], [6.673, 6.935, 11.815], [2.176, 2.895, 11.53], [7.032, 2.684, 12.046], [6.435, 7.335, 10.27], [1.737, 2.535, 6.424], [1.404, 1.349, 7.5], [3.181, 6.99, 7.003], [0.601, 6.44, 10.275], [0.522, 5.616, 8.832], [4.098, 9.515, 7.624], [0.278, 10.245, 13.566], [4.028, 9.51, 13.108], [2.936, 9.624, 8.775], [5.341, 8.984, 8.513], [10.031, 4.957, 6.453], [0.534, 0.899, 12.456], [1.696, 6.51, 6.602], [1.515, 1.436, 11.283], [3.7, 8.159, 10.932], [2.805, 7.114, 13.233], [3.284, 7.019, 8.637], [5.412, 4.876, 8.509], [4.007, 0.445, 12.348], [0.614, 1.574, 9.968], [6.956, 5.347, 11.87], [1.871, 3.975, 7.192], [4.677, 3.946, 11.954], [6.883, 3.196, 6.228], [1.853, 5.781, 13.13], [3.352, 3.274, 12.589], [3.531, 8.483, 6.501], [2.703, 4.434, 13.504], [0.426, 2.668, 5.468], [3.947, 8.001, 12.508], [5.512, 3.273, 8.623], [0.095, 1.511, 8.455], [9.682, 6.926, 10.908], [9.803, 5.48, 16.866], [1.343, 5.713, 11.554], [0.743, 5.821, 14.321], [6.562, 4.777, 6.098], [5.472, 0.541, 11.669], [7.859, 7.9, 12.373], [8.522, 10.185, 9.474], [9.449, 0.382, 8.357], [4.343, 6.039, 6.423], [8.344, 2.953, 5.62], [6.449, 1.62, 10.966], [5.533, 2.54, 10.016], [5.368, 7.263, 12.718], [0.892, 5.282, 7.293], [4.426, 1.811, 6.381], [4.299, 2.592, 7.804], [5.72, 2.302, 5.533], [7.5, 1.852, 24.046], [0.463, 2.917, 20.346], [2.248, 0.708, 24.466], [0.53, 8.118, 20.344], [4.0, 1.859, 24.046], [5.709, 9.475, 20.836], [9.301, 0.284, 19.124], [2.244, 5.962, 24.474], [0.497, 3.112, 22.467], [9.248, 8.402, 24.415], [0.494, 4.27, 18.912], [4.32, 9.328, 18.651], [3.96, 2.86, 20.373], [5.752, 0.708, 24.469], [1.984, 5.363, 16.915], [2.586, 8.107, 16.468], [1.949, 0.325, 16.906], [7.454, 3.079, 20.364], [5.76, 1.739, 20.724], [0.495, 5.637, 22.659], [3.995, 7.112, 24.043], [2.202, 0.361, 19.06], [9.248, 9.77, 22.937], [5.565, 5.406, 18.836], [7.583, 8.161, 20.295], [5.708, 4.261, 20.755], [9.369, 5.582, 19.02], [8.034, 7.129, 18.35], [9.245, 5.96, 24.476], [0.497, 1.855, 24.046], [5.749, 9.773, 22.94], [4.258, 9.808, 15.81], [5.747, 5.964, 24.473], [2.399, 9.523, 20.66], [9.166, 1.784, 20.434], [2.308, 6.981, 20.608], [7.5, 0.387, 22.648], [5.747, 3.15, 24.42], [9.248, 3.147, 24.429], [2.247, 9.776, 22.937], [2.244, 8.403, 24.409], [0.496, 8.363, 22.456], [7.498, 7.109, 24.046], [0.496, 0.39, 22.651], [9.247, 4.519, 22.954], [7.507, 3.11, 22.467], [5.744, 8.404, 24.415], [7.184, 1.801, 18.687], [3.998, 8.364, 22.457], [2.163, 1.735, 20.557], [2.195, 5.545, 19.072], [3.878, 6.794, 18.634], [7.488, 9.724, 18.96], [5.729, 0.323, 19.309], [6.123, 4.164, 14.086], [7.502, 8.359, 22.459], [3.996, 5.636, 22.66], [4.006, 1.382, 18.884], [4.001, 0.39, 22.653], [5.747, 4.524, 22.951], [2.249, 3.15, 24.421], [9.224, 6.97, 20.568], [9.236, 4.28, 20.788], [7.506, 4.541, 18.884], [0.496, 7.111, 24.043], [5.884, 6.983, 20.158], [4.029, 8.083, 20.308], [9.246, 0.703, 24.467], [9.25, 9.497, 20.809], [7.499, 5.636, 22.659], [2.244, 4.523, 22.95], [3.999, 3.112, 22.464], [7.853, 6.454, 15.319], [0.652, 5.013, 15.967], [8.123, 3.304, 16.154], [6.555, 1.024, 16.027], [0.467, 9.592, 18.95], [9.158, 8.569, 16.249], [6.744, 4.846, 15.736], [5.742, 3.492, 17.026], [6.994, 2.361, 16.955], [6.629, 8.739, 16.345], [9.803, 0.394, 14.695], [8.119, 10.239, 15.724], [0.526, 1.598, 18.625], [3.905, 4.243, 18.894], [3.755, 1.805, 13.249], [2.628, 9.626, 15.787], [0.554, 6.802, 18.84], [2.221, 4.256, 20.804], [0.614, 3.296, 15.793], [7.874, 7.552, 16.593], [5.797, 6.265, 16.993], [0.264, 1.495, 16.449], [9.032, 0.752, 17.143], [4.624, 8.029, 17.023]]}, "run_times": ["melt and quench of 2 cells with the learned potential PET-MAD, 64 runs (168 atoms): 1,994 to 5,073 s each on 4 vCPUs (AMD EPYC, Intel Xeon).", "r²SCAN relaxation, 128 runs (168 atoms): 128 to 999 s each on 16 vCPUs (AMD EPYC, Intel Xeon).", "HSE06 single point, 4 runs (168 atoms): 721 to 1,553 s each on 16 vCPUs (AMD EPYC, Intel Xeon)."]}